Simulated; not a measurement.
{"formula": "Sr2CoFeO6", "space_group": "Cmmm", "property": "Bader charges", "method": {"name": "r²SCAN+U (U = 2.3 eV on Co and 2.5 eV on Fe), with Bader's analysis of the density", "program": "our DFT code", "known_error": "In our tests on over 100 crystals, our DFT code's and VASP's mean charges of an element differed by 0.01 e in the median, and by about 0.3 e at most, in perchlorates, where our DFT code's match a calculation with all the electrons."}, "notes": ["Sites are numbered by element in the order of the structure's list, and are given only where an element's atoms differ by 0.05 e or more.", "A Bader charge is not an oxidation state: in a salt it's usually smaller, and in an alloy it also counts how the atoms share the space.", "Our own script averages the atoms' charges, and gives any maximum of the density on a bond between two like atoms of a non-metal or metalloid to those atoms.", "Electrons between the atoms, as in an electride, count as an atom's unless the density has a maximum there.", "The remaining notes are on the crystal's structure and ground state.", "r²SCAN+U can choose the wrong magnetic order, or give one to a crystal that really has none.", "With a U, an order of the d orbitals can distort a crystal far more than it really does."], "caution": "The crystal's structure or ground state is in some doubt; see the notes after the results.", "structure": {"cell": {"a": 7.562, "b": 7.758, "c": 3.882}, "sites": [["Sr", "4e", 0.25, 0.25, 0], ["Co", "2c", 0.5, 0, 0.5], ["Fe", "2d", 0, 0, 0.5], ["O", "2a", 0, 0, 0], ["O", "2b", 0.5, 0, 0], ["O", "4h", 0.26, 0, 0.5], ["O", "4j", 0, 0.2387, 0.5]], "relaxed_in": "r²SCAN+U (U = 2.3 eV on Co and 2.5 eV on Fe)", "starting_structure": "a calculated one from the Materials Project"}, "values": {"mean_charges_e": {"Sr": 1.64, "Co": 1.76, "Fe": 1.96, "O": -1.16}, "charges_of_unlike_sites_e": {"O1": -1.2, "O2": -1.17, "O3": -1.13, "O4": -1.17}, "mean_basin_volumes_Å3": {"Sr": 15.0, "Co": 6.9, "Fe": 6.6, "O": 11.7}}, "ground_state": {"method": "r²SCAN+U", "program": "our DFT code", "energy_above_hull_meV_per_atom": 39, "magnetic_order": "ferromagnetic"}, "notes_on_the_results": {"notes": ["The remaining notes are on the crystal's structure and ground state.", "The crystal's relaxation began in space group P4/mmm with 10 atoms in the primitive cell, and didn't keep that symmetry.", "Another structure of this formula, one from the Materials Project in space group I4/mmm, lies 7 meV per atom below the crystal.", "The crystal comes out as a metal with its U, which suits insulators: a U favours moments, and an order of charges or orbitals that would open a gap can be missed."]}, "run_times": {"this_property": ["Our DFT code, r²SCAN+U single point with Bader charges (10 atoms, 896 k-points, spin-polarised): 58 s on 16 vCPUs (Intel Xeon)."]}}